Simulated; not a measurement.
{"formula": "Cs2Ac2PaS6", "space_group": "C2/m", "property": "relaxed structure and formation energy", "method": {"name": "r²SCAN+rVV10", "program": "dft", "known_error": "On compounds of Pa to Cm in our tests, with or without rVV10, it missed over 50 measured formation enthalpies by 0.07 to 0.08 eV per atom and 147 volumes by 2.2% on average."}, "notes": ["A learned potential took the relaxation's first steps, and DFT finished it. No distortion of lower symmetry was looked for, except any that an order of spins or orbitals brings, so the crystal may be unstable against one.", "The values with spin–orbit coupling rest on a further run, with no atom moved and the spins started along c. All the others leave it out. With Pa to Cm we haven't tested the coupling's effect on the formation energy against measurement, and it can differ much between functionals and between programs.", "The hull is built from a list of measured and predicted phases of these elements, in the same method. Most of those were relaxed by a learned potential and then loosely by DFT, which in a few left the potential's cell as it was.", "In our tests the cohesive energies of Th to Cm missed by up to 1 eV per atom.", "A label such as S1 counts that element's sites, in the structure's order.", "The formation energy is relative to bcc Cs, fcc Ac, tetragonal Pa and orthorhombic S₈.", "Our list of phases has no other structure of this formula, so none was compared.", "Few compounds of Pa have been made, so a missing competing phase is likelier than usual.", "A partly filled 5f shell has several states in r²SCAN, and a calculation can end in one that is up to 0.1 eV per atom above the lowest, with another gap and another ranking of the magnetic orders.", "The moments on protactinium are the spins alone, without the orbital moment, which opposes the spin and is usually as large or larger. The real moments on protactinium, and their order, may be quite different, or they may vanish.", "Actinium and protactinium have no stable isotopes, so this crystal is radioactive.", "With spin–orbit coupling a gap in r²SCAN+rVV10 is usually too narrow, so it needn't be nearer the real one than the gap without.", "r²SCAN+rVV10 can choose the wrong magnetic order, or give one to a crystal that really has none."], "caution": "Some of these results are doubtful; see the notes after them.", "structure": {"cell": {"a": 7.528, "b": 12.892, "c": 8.509, "beta": 107.23}, "sites": [["Cs", "4g", 0, 0.1706, 0], ["Ac", "4h", 0, 0.3347, 0.5], ["Pa", "2c", 0, 0, 0.5], ["S", "4i", 0.2434, 0, 0.3146], ["S", "8j", 0.2165, 0.1566, 0.6842]], "relaxed_in": "r²SCAN+rVV10", "before_relaxation": {"source": "a calculated one from the Alexandria database", "space_group": "C2/m", "cell": {"a": 7.565, "b": 12.948, "c": 8.616, "beta": 106.84}, "sites": [["Cs", "4g", 0, 0.1687, 0], ["Ac", "4h", 0, 0.3346, 0.5], ["Pa", "2c", 0, 0, 0.5], ["S", "4i", 0.2441, 0, 0.3182], ["S", "8j", 0.2139, 0.1564, 0.6806]]}}, "values": {"formation_energy_eV_per_atom": -2.096, "energy_above_hull_meV_per_atom": 53, "cohesive_energy_eV_per_atom": 5.24, "band_gap_eV": 0.84, "gap_is_direct": false, "least_direct_gap_eV": 0.87, "density_g_per_cm3": 4.81, "volume_Å3_per_atom": 35.85, "magnetic_order": "ferromagnetic", "kind_of_order_is_decided_in_this_method": false, "net_moment_μB_per_formula_unit": 1.0, "formation_energy_with_spin_orbit_eV_per_atom": -2.094, "band_gap_with_spin_orbit_eV": 0.71, "dimensions_of_bonding": 3, "is_polar": false, "nearest_neighbours_Å": {"Pa–S": 2.75, "Ac–S": 2.98, "Cs–S": 3.53}, "neighbours": {"Cs": "6 S (2 at 3.53, 2 at 3.54 and 2 at 3.65 Å)", "Ac": "6 S (2 at 2.98, 2 at 2.99 and 2 at 3.00 Å) [AcS₆ octahedron, angles 79 to 98°]", "Pa": "6 S (2 at 2.75 and 4 at 2.77 Å) [PaS₆ octahedron, angles 86 to 94°]", "S1": "1 Pa at 2.75 Å, 2 Ac at 2.99 Å and 2 Cs at 3.53 Å", "S2": "1 Pa at 2.77 Å, 2 Ac at 2.98 and 3.00 Å and 2 Cs at 3.54 and 3.65 Å"}, "lowest_mixture_of_other_formulas": [{"formula": "CsAcS2", "space_group": "P6_3/mmc", "share_of_atoms": 0.485, "formation_energy_eV_per_atom": -2.192, "structure_is_by_analogy": true}, {"formula": "Cs2Pa2S5", "space_group": "Cmce", "share_of_atoms": 0.273, "formation_energy_eV_per_atom": -1.855, "structure_is_from": "OQMD"}, {"formula": "Ac2PaS5", "space_group": "Pnma", "share_of_atoms": 0.242, "formation_energy_eV_per_atom": -2.393, "structure_is_from": "Alexandria"}], "energy_above_that_mixture_meV_per_atom": 53}, "notes_on_the_results": {"notes": ["Through its 6 S, Ac shares edges with 3 Ac and 3 Pa. Through its 6 S, Pa shares edges with 6 Ac. That count leaves out Cs.", "The magnetic order is undecided, since the lowest states are too close to rank with confidence. The spins lie 7.5 Å or more apart and hardly couple, so they would be paramagnetic at all but the lowest temperatures.", "The band gap is indirect, from Γ to the zone-boundary point k = (0, 1, 0). Both edges of the gap belong to the majority spin. The least direct gap within one spin lies at the zone-boundary point k = (0, 1, 0). r²SCAN puts the filled 5f levels of protactinium too high and the empty ones too low, so the real gap may be much wider than r²SCAN's. Here k is in the reciprocal axes of the conventional cell."]}, "run_times": {"relaxation_and_ground_state": ["The learned potential PET-MAD, first guess at the structure, which DFT may not use (11 atoms): 10 s on 4 vCPUs (AMD EPYC).", "r²SCAN+rVV10 single point, 2 runs (11 atoms): 28 s (48 k-points, light settings) and 1.9 min (3×3×3 k-mesh, spin-polarised) on 4 vCPUs (Intel Xeon).", "r²SCAN+rVV10 single point, 9 runs (spin-polarised): from 18 s (11 atoms, 48 k-points, light settings) to 68 s (22 atoms, 32 k-points, light settings) on 16 vCPUs, summing to 5.7 min.", "r²SCAN+rVV10 relaxation, 3 runs (spin-polarised): from 97 s (11 atoms, 100 k-points, 2 steps) to 3.2 min (11 atoms, 48 k-points, 10 steps) on 16 vCPUs (Intel Xeon), summing to 7.2 min.", "r²SCAN+rVV10 single point with band energies, 3 runs (11 atoms, spin-polarised): from 43 s (32 k-points, bands at 14 k-points) to 84 s (100 k-points, bands at 119 k-points) on 16 vCPUs (Intel Xeon), summing to 3.5 min.", "r²SCAN+rVV10+SOC single point with band energies, 2 runs (11 atoms, 32 k-points): 3.1 min (bands at 14 k-points) and 11 min (with a search for the band edges over many further k-points) on 16 vCPUs (Intel Xeon).", "Together these used 8.4 vCPU-hours."]}}